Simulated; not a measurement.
{"material": "amorphous Pb₄₆Ga₄₀Te₁₄ oxide", "nominal_atomic_percent": {"Ga": 17.09, "O": 57.26, "Pb": 19.66, "Te": 5.98}, "how_its_cells_were_made": "The learned potential PET-MAD-S 1.6 cooled 6 melts of about 100 atoms (starting temperature 3400 to 3800 K) at 75 to 84 K/ps, with its pressure corrected to DFT's, to 45% of their starting temperature, and then to 300 K in a few ps. VASP, in r²SCAN+rVV10 without spin, then relaxed each glass's atoms and volume at 0 K. Springs kept the hot anions from pairing. So fast a quench leaves more disorder than a real glass has, and the composition may really crystallise or unmix.", "cell": "Number 4 of 6. One cell's values scatter about the glass's.", "atoms_in_the_cell": {"Ga": 16, "O": 55, "Pb": 19, "Te": 6}, "structure": {"method": "A learned potential's quench, last relaxed in r²SCAN+rVV10 by our DFT code.", "cubic_cell_side_angstrom": 11.833, "positions_angstrom": {"Ga": [[4.15, 4.24, 9.56], [2.34, 2.7, 11.75], [3.12, 6.42, 3.2], [0.68, 6.44, 1.33], [10.98, 3.58, 11.66], [3.12, 1.3, 9.11], [7.85, 11.49, 1.99], [7.82, 2.51, 0.88], [3.93, 9.26, 3.3], [6.19, 7.32, 4.46], [10.59, 3.79, 5.64], [5.23, 4.51, 4.65], [5.38, 7.27, 10.42], [9.52, 2.57, 8.92], [9.17, 6.89, 5.58], [8.86, 0.23, 11.03]], "O": [[0.21, 7.6, 11.78], [0.48, 3.02, 5.76], [4.53, 8.5, 1.69], [2.35, 5.01, 4.12], [9.68, 2.86, 0.96], [4.19, 4.21, 6.15], [5.59, 9.07, 4.15], [8.02, 7.29, 4.14], [6.3, 2.27, 6.88], [3.19, 10.64, 5.3], [9.94, 3.54, 7.35], [3.6, 7.78, 10.24], [3.28, 5.56, 8.56], [6.37, 7.46, 8.91], [5.42, 5.27, 10.4], [10.56, 5.61, 5.25], [7.36, 1.27, 11.46], [1.17, 0.32, 6.15], [9.98, 7.47, 9.78], [2.65, 1.36, 3.92], [10.17, 1.17, 10.11], [6.31, 10.76, 1.28], [8.75, 6.45, 7.28], [7.88, 1.48, 2.45], [2.46, 6.16, 1.51], [8.51, 1.05, 7.93], [2.97, 4.19, 10.96], [2.98, 2.85, 1.64], [2.71, 8.05, 3.89], [9.87, 3.18, 4.06], [2.77, 1.13, 10.91], [9.35, 11.44, 0.88], [4.58, 2.57, 9.02], [5.83, 7.08, 6.21], [3.17, 10.87, 2.73], [10.26, 4.0, 10.02], [7.9, 10.84, 10.02], [5.9, 9.05, 11.18], [3.92, 11.8, 8.16], [7.01, 4.68, 5.12], [11.56, 6.9, 2.86], [5.29, 2.78, 3.96], [4.99, 6.08, 3.6], [1.52, 7.68, 8.29], [9.27, 6.97, 0.64], [7.04, 4.12, 0.82], [6.15, 6.82, 0.33], [2.13, 2.57, 7.82], [7.12, 10.05, 6.85], [11.57, 4.84, 1.05], [0.51, 2.36, 11.73], [8.21, 10.73, 3.65], [1.2, 0.43, 8.81], [7.68, 3.11, 9.27], [10.24, 8.39, 5.22]], "Pb": [[9.48, 8.9, 3.2], [4.75, 4.93, 0.87], [9.74, 5.33, 2.55], [1.32, 3.37, 3.09], [2.33, 10.38, 7.54], [8.91, 10.51, 8.06], [0.43, 0.24, 10.91], [0.42, 7.33, 4.94], [4.49, 1.39, 2.38], [4.14, 1.89, 6.15], [10.28, 1.45, 2.61], [6.72, 5.45, 7.49], [10.64, 5.77, 8.35], [2.16, 4.9, 6.5], [5.34, 8.76, 7.53], [6.43, 11.0, 5.01], [7.6, 2.54, 4.86], [7.77, 5.31, 10.9], [5.73, 11.3, 10.88]], "Te": [[2.16, 6.7, 9.69], [10.26, 8.19, 11.45], [6.74, 1.62, 8.56], [6.31, 8.63, 1.15], [0.52, 1.66, 7.31], [1.97, 11.45, 4.15]]}}, "density": {"method": "The volume that VASP's r²SCAN+rVV10 gave after the learned potential's quench.", "known_error": "It was 4% from the measured density (root mean square) in 45 oxide glasses and dense films.", "g_per_cm3": 6.71}, "thermal_conductivity": {"method": "Calculated by the harmonic theory of Allen and Feldman, in r²SCAN+rVV10 without spin, by our plane-wave PAW DFT code. That relaxed the cell's atoms again at its volume, to 0.003 eV/Å, and found its force constants by perturbation theory, at 500 eV and Γ. They were interpolated to 4×4×4 wavevectors, with the long-ranged forces of the Born charges. A mode's diffusivity sums its couplings to the others by the heat flux, and we gave that sum's delta function a Gaussian's standard deviation of 0.83 meV, which is four spacings of the lower half of the modes. The modes have Bose–Einstein statistics, and the structure is frozen at every temperature. Anharmonicity, the long free paths of sound waves, any electrons' heat and a film's interfaces are left out.", "known_error": "It usually reads low, and it failed its check on films. For about 55 bulk oxide glasses at room temperature, it gave a median 0.8 of the measured value, and 0.65 to 1.1 for eight in ten. About a quarter of those were measured as diffusivities, which we multiplied by our own heat capacities. For 19 oxide and nitride films the median was 0.8 too, but that range was 0.5 to 1.6, and it predicted the changes between one laboratory's films no better than assuming none. In–Zn and In–Ga–Zn oxides read 0.45 to 0.75, and no oxide of Hf or Zr could be checked. Other temperatures are nearly unchecked, and the cold values can be much lower still, as Si₃N₄'s was at 100 K.", "at_300_k_w_per_m_k": 0.367, "along_x_y_and_z_at_300_k_w_per_m_k": [0.361, 0.353, 0.388], "by_temperature_w_per_m_k": {"100 K": 0.229, "150 K": 0.285, "200 K": 0.323, "250 K": 0.349, "300 K": 0.367, "400 K": 0.39, "500 K": 0.402, "600 K": 0.41}}, "dielectric_response": {"method": "Perturbation theory in r²SCAN+rVV10 by our DFT code, on a shifted 2×2×2 mesh, with the ions' part from the harmonic modes at Γ. One soft mode can dominate that part in a cell.", "known_error": "These weren't themselves checked against measurements. In 356 oxide cells both constants were a median 2% above those of a method in VASP, whose static constant erred by about 25% against measured oxides. That one was 1.6 to 1.8 times too high for five of nine films with much La or Zr, and only 0.4 to 0.6 of the four highest measured constants, those of Nb₂O₅, SrTa₂O₆, LaLuO₃ and a bismuth borate.", "electronic_dielectric_constant": 4.24, "static_dielectric_constant": 15.3, "mean_born_charges_e": {"Ga": 2.88, "O": -2.19, "Pb": 2.85, "Te": 3.34}}, "run_times": ["r²SCAN+rVV10 relaxation, perturbation theory with a field and Allen–Feldman sums in our DFT code (96 atoms): 780 s on 16 vCPUs (AMD EPYC)."]}